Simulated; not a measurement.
{"formula": "GdTlPo2", "space_group": "R-3m", "property": "altermagnetism and spin splitting", "method": {"name": "r²SCAN+rVV10", "program": "dft", "known_error": "Its classing of a given order agreed with a second analysis for all 137 antiferromagnets in our tests, so it is as sure as the calculated order and structure."}, "notes": ["These values belong to the calculated collinear order, which may well not be the real one, and another order would have others.", "The values leave out spin–orbit coupling.", "The remaining notes are on the crystal's structure and ground state.", "Nearly all the compounds of Po from which the hull is built are copies of like elements' compounds, so a missing competing phase is likelier than usual.", "The ground state's two gaps alone don't show whether spin–orbit coupling has inverted the bands.", "Without spin–orbit coupling, the gap in r²SCAN+rVV10 of a compound of Pb, Bi or Po can be far wider than the real one, as it is in PbTe and Bi₂Te₃.", "With spin–orbit coupling a gap in r²SCAN+rVV10 is usually too narrow, unless the bands are inverted, so it needn't be nearer the real one than the gap without.", "r²SCAN+rVV10 can choose the wrong magnetic order, or give one to a crystal that really has none."], "structure": {"cell": {"a": 4.54, "c": 24.64}, "sites": [["Gd", "3a", 0, 0, 0], ["Tl", "3b", 0, 0, 0.5], ["Po", "6c", 0, 0, 0.2592]], "relaxed_in": "r²SCAN+rVV10", "starting_structure": "a guess, made by putting other elements into another crystal's structure, with its cell estimated from like compounds, by learned potentials and a fit to DFT's volumes"}, "values": {"is_altermagnet": false, "largest_spin_moment_within_a_sphere_μB": 7.06}, "ground_state": {"method": "r²SCAN+rVV10", "program": "dft", "energy_above_hull_meV_per_atom": 0, "magnetic_order": "antiferromagnetic"}, "notes_on_the_results": {"notes": ["In the calculated order, spins are opposed in 2/3 of the Gd–Gd pairs at 4.54 Å. The real crystal's pattern can be another.", "It isn't an altermagnet, since a translation takes one spin's atoms to the other's, which makes the two spins' bands the same at every k-point. None of the orders that were searched is one."]}}